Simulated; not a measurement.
{"formula": "Al2TiBr8", "space_group": "C2/c", "property": "orbital make-up of the electronic states", "method": {"name": "r²SCAN+U+rVV10 (U = 1.4 eV on Ti), with Löwdin's projections of the states", "program": "our DFT code", "known_error": "In our tests on eleven compounds of Cr to Ni, VASP's U, which acts on other orbitals than our DFT code's, gave the d states 1 to 9 points more of the valence edge, in one made the lowest empty state another band's, and moved the d states' centre up by up to 0.4 eV and the anion's p down by up to 0.6 in the five where those were compared, while another choice of orbitals often changes a share by 10 to 60% of itself."}, "notes": ["Our DFT code projects the states on free atoms' orbitals, made orthogonal by Löwdin's method, and our own script averages over energy, so counts and shares are approximate.", "A shell's centre is the mean energy of the middle 80% of its filled states, over all its element's atoms, and its marks are the means around their 10% and 90% points. Its count includes its share of the bonds, so a formally empty shell has one too.", "Energies are from the valence-band top, and states are counted down to −17 eV. A shell may have gaps between its marks, so its centre is a mean and needn't be a level. Weight in a distant band can pull a mark far out, and the centre too.", "The U lowers the filled states of the shell that it acts on and raises the empty ones, so these figures depend on its size.", "The shares of the highest filled and the lowest empty state are means over any states that are degenerate with them. Those within 0.3 eV can differ, since a flatter band nearby can outweigh that state.", "The rest of the states lies in shells that aren't named, such as most elements' outer s, or in no orbital, as between the atoms. Most metals' empty p shells aren't projected on, so their neighbours' counts and shares take in part of that weight.", "These states are calculated without spin–orbit coupling, which would split Br 4p.", "The remaining notes are on the crystal's structure and ground state.", "In our tests on five chlorides and bromides, the gap in r²SCAN with a U was up to 1.5 eV too narrow.", "r²SCAN+U+rVV10 can choose the wrong magnetic order, or give one to a crystal that really has none."], "caution": "The crystal's structure or ground state is in some doubt; see the notes after the results.", "values": {"filled_shells": {"Al 3p": {"electrons_per_atom": 1.6, "centre_eV": null, "lower_mark_eV": null, "upper_mark_eV": -3.4}, "Ti 3d": {"electrons_per_atom": 2.6, "centre_eV": -1.0, "lower_mark_eV": -4.5, "upper_mark_eV": 0.0}, "Br 4p": {"electrons_per_atom": 5.4, "centre_eV": -3.26, "lower_mark_eV": -5.2, "upper_mark_eV": -1.9}}, "shares_within_0.3_eV_of_the_valence_band_top_percent": {"Ti 3d": 86, "Br 4p": 12, "the rest": 2}, "shares_within_0.3_eV_of_the_conduction_band_bottom_percent": {"Ti 3d": 91, "Br 4p": 4, "Al 3p": 1, "the rest": 4}, "shares_of_the_highest_filled_state_percent": {"Ti 3d": 85, "Br 4p": 13, "Al 3p": 1, "the rest": 1}, "shares_of_the_lowest_empty_state_percent": {"Ti 3d": 89, "Br 4p": 4, "Al 3p": 2, "the rest": 4}}, "structure": {"cell": {"a": 18.126, "b": 7.93, "c": 12.481, "beta": 131.56}, "sites": [["Al", "8f", 0.0896, 0.2552, 0.0332], ["Ti", "4e", 0, 1.0095, 0.25], ["Br", "8f", 0.0709, 0.2396, 0.6887], ["Br", "8f", 0.0896, 0.2594, 0.2209], ["Br", "8f", 0.1597, 0.0066, 0.0347], ["Br", "8f", 0.1692, 0.4878, 0.0515]], "relaxed_in": "r²SCAN+U+rVV10 (U = 1.4 eV on Ti)", "starting_structure": "a calculated one from the Materials Project"}, "ground_state": {"method": "r²SCAN+U+rVV10", "program": "our DFT code", "energy_above_hull_meV_per_atom": 0, "magnetic_order": "antiferromagnetic"}, "notes_on_the_results": {"notes": ["Part of Al 3p lies far down, among the s bands, which pull its lower mark down to −15.7 eV, and can pull its centre too, which comes out at −8.17 eV, so neither is given as a value.", "The remaining notes are on the crystal's structure and ground state.", "The electrons with a U may settle in several states, and this is the lowest that a search found in this cell."]}, "run_times": {"this_property": ["Our DFT code, r²SCAN+U+rVV10 single point with density of states (22 atoms, 4×4×4 k-mesh, 8×8×8 k-mesh for the density of states, spin-polarised): 9.6 min on 16 vCPUs (AMD EPYC)."]}}